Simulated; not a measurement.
{"formula": "MnFe(PO4)2", "space_group": "P2_1/m", "property": "altermagnetism and spin splitting", "method": {"name": "r²SCAN+U (U = 1.7 eV on Mn and 2.5 eV on Fe)", "program": "dft", "known_error": "Its classing of a given order agreed with a second analysis for all 137 antiferromagnets in our tests, so it is as sure as the calculated order and structure."}, "notes": ["The remaining notes are on the crystal's structure and ground state.", "In our tests on oxides, the gap in r²SCAN with a U missed measured ones by 0.5 eV on average, and was about as often too wide as too narrow.", "r²SCAN+U can choose the wrong magnetic order, or give one to a crystal that really has none."], "structure": {"cell": {"a": 4.793, "b": 5.856, "c": 9.741, "beta": 90.95}, "sites": [["Mn", "2e", 0.0749, 0.25, 0.2184], ["Fe", "2e", 0.4409, 0.25, 0.7227], ["P", "2e", 0.6085, 0.25, 0.4033], ["P", "2e", 0.8984, 0.25, 0.9079], ["O", "2e", 0.2081, 0.25, 0.8836], ["O", "2e", 0.2912, 0.25, 0.3777], ["O", "2e", 0.6593, 0.25, 0.5573], ["O", "2e", 0.8406, 0.25, 0.0616], ["O", "4f", 0.2552, 0.5473, 0.1651], ["O", "4f", 0.25, 0.5437, 0.6681]], "relaxed_in": "r²SCAN+U (U = 1.7 eV on Mn and 2.5 eV on Fe)", "starting_structure": "a calculated one from the Alexandria database"}, "values": {"is_altermagnet": false, "largest_spin_moment_within_a_sphere_μB": 3.99}, "ground_state": {"method": "r²SCAN+U", "program": "dft", "energy_above_hull_meV_per_atom": 10, "magnetic_order": "antiferromagnetic"}, "notes_on_the_results": {"notes": ["In the calculated order, spins are opposed in all of the Fe–Mn pairs at 3.77 Å and in all at 3.88 Å. The real crystal's pattern can be another.", "It isn't an altermagnet, since a translation takes one spin's atoms to the other's, which makes the two spins' bands the same at every k-point. None of the orders that were searched is one."]}}